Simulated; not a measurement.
{"material": "amorphous SiO₂/largely crystalline HfO₂ with an oxide layer of 75% La and 25% Li", "family": "dipole layers between amorphous silica and largely crystalline hafnia", "design": {"dopant": "La", "codopant": "Li", "share": 25}, "added_cations_1e14_per_cm2": {"La": 5.44, "Li": 1.81}, "method": "Learned potentials made this structure. NEP89 quenched the two films, and PET-MAD relaxed them, and then, with every mass set to 25 u, melted the middle of the stack at 5000 K, held it at 3200 K for 4.5 ps, cooled it to 1400 K in 9 ps and then to 100 K, and relaxed it. r²SCAN at 500 eV (PAW, Γ point, dipole correction) then relaxed it for up to 12 steps, towards 0.12 eV/Å. Atoms tagged 0 stayed where the potentials put them, and those tagged 2 moved as one body. The undoped stacks' and crystalline oxides' values were calculated beforehand in the DFT code, with the same PAW files. A threshold shift is the vacuum step of a blank, which is the same stack with a layer of HfO₂, less this stack's.", "check_against_measurements": "This method missed its check: for six elements, differences between mean shifts were 0.32 V off, where 0.25 was allowed and predicting no change gives 0.44. That supports a large change's direction, and not its size. The other quantities are unchecked. No measured shift was compared for Li.", "limits": "There is no silicon channel, gate metal or fixed charge, and the layer was put at the interface by hand. The potentials have no explicit long-range electrostatics. PET-MAD's energies favour large dipoles more than r²SCAN's do, so it probably exaggerates differences between layers. The slab's free faces can set its gap. The melt's height is fixed by an assumed volume for each oxide, which the added thickness mostly repeats.", "note": "This is one small glass. Its step scatters from glass to glass by 0.6 to 1.2 V, depending on the layer, so only the mean of many is a prediction. A state's shares are as the DFT code divides it among the atoms, and another division would give other shares.", "zero_of_the_shifts": "The blank only adds HfO₂ to HfO₂, which should shift nothing, yet its vacuum step lies 0.26 ± 0.05 V from that of the stack with no layer, for an unknown cause. So the zero of these shifts is unsure by about that much, and those from the blank were mostly more negative than the measured ones.", "threshold_shift_of_all_cells_V": {"mean": -0.738, "standard_error": 0.068, "cells": 127, "mean_from_the_stack_with_no_layer": -0.471}, "r2SCAN": {"vacuum_step_hafnia_less_silica_eV": -1.269, "slab_gap_eV": 4.524, "highest_filled_state_shares": {"O": 0.95, "Si": 0.0, "Hf": 0.05, "La": 0.0, "Li": 0.0}, "lowest_empty_state_shares": {"O": 0.39, "Si": 0.0, "Hf": 0.59, "La": 0.02, "Li": 0.0}, "threshold_shift_V": -0.1, "largest_force_left_eV_per_angstrom": 0.364, "dopants": {"La": {"effective_coordination_number": 5.14, "oxygen_bond_angstrom": 2.414, "share_of_its_oxygens_on_Si": 0.61, "share_of_its_oxygens_on_Hf": 0.54}, "Li": {"effective_coordination_number": 3.57, "oxygen_bond_angstrom": 2.05, "share_of_its_oxygens_on_Si": 0.5, "share_of_its_oxygens_on_Hf": 0.5}}, "Si_O_Si_bridges": 39, "oxygens_on_one_Si": 18, "O_O_bonds": 0}, "structure_from_the_learned_potentials": {"cell_angstrom": [10.5, 10.5, 29.0], "elements": "O O Si O O O O Si Si O O Si O O O Si O O Si Si Si O O Si O O O Si O O Si Si O O O O O Si Si O O O Si Si O O Si O O Si O O O O O O O O O Si O Si Si O O O O Si Si O O Si Hf O O O Hf Hf O O O Hf O Hf O Hf Hf O O Hf Hf O O O O Hf O O O O Hf Hf O Hf Hf O O O O O O O O O Hf Hf Hf Hf O O O O O Hf O O Hf O O O O Hf O O O Hf Hf O O O Hf O O O O La O La Li O O O La La O O Li La O La O O", "tags": "100010111010110001101101111100110011101101010001000101011110010100001000112212121111212222222122211212122112112211121222122111111112122211221221111111111111111111", "positions_angstrom": [[1.309, 7.212, 11.958], [0.514, 7.755, 8.072], [7.578, 5.099, 6.111], [5.448, 2.96, 7.465], [1.198, 1.625, 9.564], [6.96, 9.418, 5.893], [0.363, 9.213, 13.313], [9.669, 4.611, 10.855], [2.504, 0.651, 9.421], [1.35, 4.02, 5.526], [3.0, 0.516, 17.816], [0.034, 3.964, 6.511], [9.566, 3.262, 9.853], [7.551, 9.143, 10.235], [3.249, 5.728, 5.756], [6.077, 6.374, 8.364], [7.47, 6.648, 5.537], [9.933, 5.901, 9.849], [10.093, 1.74, 9.881], [3.808, 7.034, 6.521], [8.166, 0.938, 11.956], [8.308, 4.82, 11.722], [5.039, 7.69, 5.692], [2.592, 6.816, 11.069], [4.171, 10.193, 12.904], [9.636, 1.09, 11.315], [7.083, 1.173, 10.765], [7.662, 2.992, 14.438], [6.71, 7.757, 7.797], [0.316, 5.029, 7.702], [6.596, 10.406, 9.797], [4.184, 0.205, 16.677], [4.504, 6.445, 7.895], [2.979, 3.756, 7.598], [0.48, 4.281, 11.779], [2.739, 0.228, 10.969], [3.508, 8.165, 11.067], [4.164, 3.02, 8.422], [0.065, 7.692, 12.832], [1.842, 10.275, 15.166], [4.05, 3.232, 5.274], [1.99, 6.258, 9.598], [5.555, 2.891, 5.858], [0.438, 10.471, 14.334], [9.461, 0.794, 8.705], [3.743, 1.508, 8.83], [9.966, 0.881, 7.175], [5.14, 10.001, 10.342], [0.534, 10.145, 6.862], [2.902, 4.169, 6.006], [2.411, 9.718, 8.602], [6.175, 6.234, 9.929], [6.595, 4.036, 5.346], [7.941, 1.792, 13.32], [0.008, 2.388, 6.898], [6.745, 7.588, 12.508], [7.908, 9.95, 12.63], [3.174, 2.979, 13.705], [9.23, 7.804, 11.882], [0.559, 6.25, 8.713], [9.084, 4.483, 5.945], [7.783, 8.517, 11.729], [1.488, 8.949, 7.516], [4.356, 3.742, 9.838], [8.576, 0.774, 6.365], [6.12, 1.372, 5.683], [6.996, 5.216, 7.646], [7.029, 0.372, 6.619], [3.94, 9.686, 11.377], [2.605, 8.134, 6.63], [6.599, 0.377, 8.244], [6.583, 7.89, 6.173], [2.97, 1.037, 13.863], [5.759, 7.01, 18.074], [6.602, 5.512, 23.718], [1.683, 0.264, 21.912], [4.553, 3.767, 19.612], [2.794, 9.011, 22.194], [0.898, 1.351, 13.558], [9.46, 3.762, 21.714], [8.252, 2.017, 19.981], [4.83, 7.293, 16.341], [6.654, 8.645, 16.266], [9.657, 3.616, 19.594], [4.16, 2.014, 23.682], [4.26, 0.281, 19.631], [0.207, 0.261, 23.299], [4.213, 0.265, 21.718], [9.408, 2.014, 23.674], [2.797, 2.014, 22.203], [8.044, 5.511, 22.19], [9.407, 5.517, 23.67], [6.603, 9.007, 23.719], [3.043, 2.031, 20.014], [1.351, 2.012, 23.726], [5.458, 0.258, 23.303], [4.21, 3.761, 21.719], [3.137, 9.077, 20.102], [5.511, 0.505, 17.576], [6.929, 3.76, 21.911], [4.4, 7.34, 19.678], [5.457, 7.259, 23.297], [3.266, 7.414, 18.012], [5.458, 3.76, 23.304], [8.046, 2.011, 22.196], [8.483, 5.301, 20.075], [3.104, 5.572, 19.902], [1.68, 3.762, 21.913], [5.704, 5.451, 19.945], [5.559, 9.114, 19.502], [9.457, 7.261, 21.707], [6.93, 0.26, 21.909], [5.964, 6.006, 15.386], [0.201, 9.332, 18.945], [1.805, 2.408, 18.05], [0.205, 3.762, 23.302], [7.151, 8.779, 18.274], [2.794, 5.514, 22.196], [1.349, 5.514, 23.72], [9.461, 0.266, 21.712], [8.392, 3.726, 18.036], [4.208, 7.259, 21.712], [6.602, 2.008, 23.723], [7.045, 2.085, 18.172], [0.14, 1.77, 19.035], [0.9, 4.196, 18.783], [9.461, 0.154, 19.575], [5.908, 3.841, 17.882], [3.383, 3.724, 17.939], [8.263, 7.148, 18.167], [5.614, 1.969, 19.652], [0.205, 7.261, 23.294], [8.209, 9.097, 20.069], [1.676, 7.262, 21.902], [4.16, 9.01, 23.669], [8.044, 9.011, 22.188], [7.216, 5.462, 18.548], [6.428, 3.863, 13.842], [6.928, 7.261, 21.901], [1.352, 9.009, 23.719], [2.243, 5.597, 17.899], [9.409, 9.012, 23.664], [4.158, 5.514, 23.674], [8.092, 0.2, 17.942], [3.435, 5.605, 11.691], [7.922, 6.033, 13.87], [10.224, 6.622, 13.993], [5.646, 4.767, 11.398], [9.481, 7.508, 19.721], [4.221, 1.266, 15.464], [0.772, 6.677, 17.329], [1.478, 2.885, 16.214], [4.636, 3.877, 15.566], [7.429, 10.389, 15.145], [4.02, 9.187, 16.18], [8.973, 3.895, 14.609], [2.509, 4.274, 10.618], [1.405, 8.794, 17.183], [9.662, 10.442, 15.299], [0.834, 3.874, 14.04], [3.378, 5.775, 16.106], [7.163, 2.2, 15.81]]}, "structure_after_r2SCAN": {"cell_angstrom": [10.5, 10.5, 29.0], "elements": "O O Si O O O O Si Si O O Si O O O Si O O Si Si Si O O Si O O O Si O O Si Si O O O O O Si Si O O O Si Si O O Si O O Si O O O O O O O O O Si O Si Si O O O O Si Si O O Si Hf O O O Hf Hf O O O Hf O Hf O Hf Hf O O Hf Hf O O O O Hf O O O O Hf Hf O Hf Hf O O O O O O O O O Hf Hf Hf Hf O O O O O Hf O O Hf O O O O Hf O O O Hf Hf O O O Hf O O O O La O La Li O O O La La O O Li La O La O O", "tags": "100010111010110001101101111100110011101101010001000101011110010100001000112212121111212222222122211212122112112211121222122111111112122211221221111111111111111111", "positions_angstrom": [[1.319, 7.143, 12.069], [0.514, 7.755, 8.072], [7.578, 5.099, 6.111], [5.448, 2.96, 7.465], [1.24, 1.569, 9.626], [6.96, 9.418, 5.893], [0.367, 9.532, 12.667], [9.726, 4.592, 10.803], [2.55, 0.625, 9.445], [1.35, 4.02, 5.526], [3.245, 0.296, 17.336], [0.034, 3.964, 6.511], [9.618, 3.237, 9.818], [7.563, 8.964, 10.148], [3.249, 5.728, 5.756], [6.077, 6.374, 8.364], [7.47, 6.648, 5.537], [9.913, 5.9, 9.81], [10.131, 1.717, 9.863], [3.808, 7.034, 6.521], [8.203, 0.729, 11.838], [8.394, 4.787, 11.689], [5.039, 7.69, 5.692], [2.546, 6.733, 11.1], [4.616, 9.998, 12.634], [9.658, 1.001, 11.234], [7.045, 0.953, 10.736], [7.939, 2.871, 14.213], [6.71, 7.757, 7.797], [0.316, 5.029, 7.702], [6.613, 10.227, 9.707], [4.424, -0.044, 16.212], [4.504, 6.445, 7.895], [2.979, 3.756, 7.598], [0.587, 4.305, 11.661], [2.921, 0.189, 10.993], [3.463, 8.065, 10.981], [4.164, 3.02, 8.422], [0.083, 7.944, 12.699], [2.192, 10.054, 14.448], [4.05, 3.232, 5.274], [1.966, 6.221, 9.619], [5.555, 2.891, 5.858], [0.747, 10.544, 13.878], [9.461, 0.794, 8.705], [3.743, 1.508, 8.83], [9.966, 0.881, 7.175], [5.125, 9.738, 10.011], [0.534, 10.145, 6.862], [2.902, 4.169, 6.006], [2.411, 9.718, 8.602], [6.184, 6.249, 9.926], [6.595, 4.036, 5.346], [8.097, 1.591, 13.188], [0.008, 2.388, 6.898], [6.812, 7.342, 12.437], [7.967, 9.743, 12.509], [3.601, 2.885, 13.297], [9.275, 7.654, 11.766], [0.559, 6.25, 8.713], [9.084, 4.483, 5.945], [7.794, 8.307, 11.627], [1.488, 8.949, 7.516], [4.374, 3.748, 9.829], [8.576, 0.774, 6.365], [6.12, 1.372, 5.683], [6.996, 5.216, 7.646], [7.029, 0.372, 6.619], [4.094, 9.506, 11.205], [2.605, 8.134, 6.63], [6.599, 0.377, 8.244], [6.583, 7.89, 6.173], [3.324, 0.934, 13.336], [5.995, 6.854, 17.708], [6.948, 5.273, 23.26], [2.03, 0.025, 21.454], [4.876, 3.556, 19.189], [3.14, 8.772, 21.736], [1.231, 1.474, 13.244], [9.806, 3.524, 21.256], [8.582, 1.766, 19.537], [5.084, 7.071, 15.951], [6.934, 8.413, 15.86], [9.955, 3.399, 19.144], [4.506, 1.775, 23.224], [4.555, 0.048, 19.153], [0.554, 0.022, 22.841], [4.56, 0.026, 21.26], [9.755, 1.775, 23.215], [3.143, 1.775, 21.745], [8.39, 5.272, 21.732], [9.753, 5.278, 23.211], [6.95, 8.768, 23.26], [3.334, 1.793, 19.559], [1.697, 1.773, 23.268], [5.805, 0.02, 22.845], [4.557, 3.522, 21.261], [3.421, 8.849, 19.649], [5.746, 0.239, 17.149], [7.276, 3.521, 21.453], [4.6, 7.157, 19.221], [5.804, 7.02, 22.838], [3.47, 7.168, 17.522], [5.804, 3.521, 22.846], [8.392, 1.772, 21.738], [8.807, 5.102, 19.602], [3.409, 5.351, 19.467], [2.027, 3.523, 21.455], [6.029, 5.216, 19.512], [5.855, 8.908, 19.138], [9.804, 7.022, 21.249], [7.276, 0.022, 21.451], [6.386, 5.713, 15.314], [0.46, 9.133, 18.18], [2.127, 2.146, 17.687], [0.552, 3.523, 22.844], [7.404, 8.541, 17.889], [3.14, 5.275, 21.738], [1.696, 5.276, 23.262], [9.808, 0.027, 21.253], [8.679, 3.505, 17.61], [4.554, 7.02, 21.254], [6.949, 1.769, 23.264], [7.347, 1.862, 17.801], [0.443, 1.544, 18.606], [1.215, 3.963, 18.397], [9.809, -0.114, 19.077], [6.196, 3.587, 17.515], [3.692, 3.505, 17.538], [8.526, 6.919, 17.692], [5.904, 1.72, 19.249], [0.552, 7.022, 22.836], [8.57, 8.837, 19.607], [2.023, 7.023, 21.444], [4.507, 8.771, 23.211], [8.39, 8.772, 21.73], [7.48, 5.237, 18.086], [6.696, 3.726, 13.627], [7.274, 7.022, 21.443], [1.698, 8.77, 23.26], [2.533, 5.326, 17.425], [9.756, 8.774, 23.206], [4.505, 5.276, 23.216], [8.36, -0.042, 17.512], [3.39, 5.54, 11.742], [8.241, 5.974, 13.847], [10.229, 7.411, 14.192], [5.678, 4.786, 11.429], [9.705, 7.153, 19.265], [4.484, 1.043, 15.019], [1.029, 6.227, 16.652], [1.868, 2.757, 15.857], [4.952, 3.574, 15.294], [7.868, 10.218, 14.969], [4.264, 8.939, 15.71], [9.274, 3.751, 14.346], [2.555, 4.247, 10.549], [1.415, 8.393, 16.311], [10.168, 10.43, 15.049], [1.289, 3.799, 13.829], [3.681, 5.517, 15.621], [7.442, 2.055, 15.571]]}, "run_times": ["melt and quench of 2 cells with the learned potential PET-MAD, 64 runs (162 atoms): 2,010 to 5,324 s each on 4 vCPUs (AMD EPYC, Intel Xeon).", "r²SCAN relaxation, 127 runs (162 atoms): 122 to 1,111 s each on 16 vCPUs (AMD EPYC, Intel Xeon).", "HSE06 single point, 4 runs (162 atoms): 418 to 564 s each on 16 vCPUs (AMD EPYC)."]}